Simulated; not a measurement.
{"formula": "Rh2Zn5", "space_group": "R-3m", "property": "electric field gradients and quadrupole couplings", "method": {"name": "r²SCAN", "program": "dft", "known_error": "In our tests on 74 crystals, 83 quadrupole couplings of various elements lay typically 10% from the measured ones, and within 25% four times in five, though small ones can be far off."}, "notes": ["The gradients are for atoms at rest. Vzz is the tensor's principal value of largest size. A coupling is the size of eQVzz/h, for the isotope's tabulated quadrupole moment Q (Stone, IAEA, INDC(NDS)-0833, 2021). A site's number counts its element's sites in the structure's order."], "caution": "Some of these results are doubtful; see the notes after them.", "values": {"sites": {"Rh": {"Vzz_1e21_V_per_m2": -2.54, "asymmetry": 0.0}, "Zn1": {"Vzz_1e21_V_per_m2": 2.86, "asymmetry": 0.0, "Vzz_axis": "along c (towards a neighbouring Zn)", "isotope": "67Zn", "quadrupole_coupling_size_MHz": 8.44, "highest_NQR_line_MHz": 2.53}, "Zn2": {"Vzz_1e21_V_per_m2": -3.62, "asymmetry": 0.0, "Vzz_axis": "along c (along its bonds to Rh and Zn)", "isotope": "67Zn", "quadrupole_coupling_size_MHz": 10.7, "highest_NQR_line_MHz": 3.2}, "Zn3": {"Vzz_1e21_V_per_m2": 5.16, "asymmetry": 0.0, "Vzz_axis": "along c (towards a neighbouring Rh)", "isotope": "67Zn", "quadrupole_coupling_size_MHz": 15.2, "highest_NQR_line_MHz": 4.56}}}, "structure": {"cell": {"a": 4.21, "c": 18.726}, "sites": [["Rh", "6c", 0, 0, 0.2783], ["Zn", "3a", 0, 0, 0], ["Zn", "6c", 0, 0, 0.1387], ["Zn", "6c", 0, 0, 0.4184]], "relaxed_in": "r²SCAN", "starting_structure": "a calculated one from the Alexandria database"}, "ground_state": {"method": "r²SCAN", "program": "dft", "energy_above_hull_meV_per_atom": 49, "magnetic_order": "none"}, "notes_on_the_results": {"notes": ["At Rh, a coarser mesh of k-points may change the gradient by up to a quarter, or by 0.04 × 10²¹ V/m² where it is small.", "The remaining notes are on the crystal's structure and ground state.", "The crystal's relaxation began in space group C2/c with 14 atoms in the primitive cell, and ended within 0.03 Å of the higher symmetry of space group R-3m.", "The crystal lies 49 meV per atom above another structure of this formula, one built by analogy with a form of Rh₂Cd₅, in space group Pbam."]}, "run_times": {"this_property": ["r²SCAN single point with electric field gradients (7 atoms, 5,324 k-points): 26 s on 16 vCPUs (Intel Xeon).", "r²SCAN single point with electric field gradients (7 atoms, 2,048 k-points): 46 s on 4 vCPUs (Intel Xeon).", "Together these used 10 vCPU-minutes."]}}